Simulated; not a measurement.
{"formula": "V4MnRu3", "space_group": "P4/mmm", "property": "orbital make-up of the electronic states", "method": {"name": "r²SCAN, with Löwdin's projections of the states", "program": "our DFT code", "known_error": "In our tests on 61 crystals, our DFT code and VASP agreed within 0.05 eV on a centre and 1 point on a share nine times in ten, but another choice of orbitals often changes a share by 10 to 60% of itself, and typically moves a centre by 0.1 eV, or by 0.3 for an early metal's d and 0.7 for a metal's p."}, "notes": ["Our DFT code projects the states on free atoms' orbitals, made orthogonal by Löwdin's method, and our own script averages over energy, so counts and shares are approximate.", "A shell's centre is the mean energy of the middle 80% of its filled states, over all its element's atoms, and its marks are the means around their 10% and 90% points. Its count includes its share of the bonds, so a formally empty shell has one too.", "Energies are from the Fermi level, and states are counted down to −12 eV, or −17 for V 3d. A shell may have gaps between its marks, so its centre is a mean and needn't be a level. Weight in a distant band can pull a mark far out, and the centre too.", "Densities of states are of both spins, and are converged to about 5%, except beside narrow peaks and in dips. Those at the Fermi level are averaged over about 0.1 eV, so beside a steep edge they take in its tail.", "The rest of the states lies in shells that aren't named, such as most elements' outer s, or in no orbital, as between the atoms. Most metals' empty p shells aren't projected on, so their neighbours' counts and shares take in part of that weight.", "The remaining notes are on the crystal's structure and ground state.", "r²SCAN can give a metal moments that are too large, or that the real one lacks, and can choose the wrong order."], "structure": {"cell": {"a": 2.988, "c": 11.95}, "sites": [["V", "2g", 0, 0, 0.1208], ["V", "2g", 0, 0, 0.3742], ["Mn", "1c", 0.5, 0.5, 0], ["Ru", "1d", 0.5, 0.5, 0.5], ["Ru", "2h", 0.5, 0.5, 0.2496]], "relaxed_in": "r²SCAN", "starting_structure": "a calculated one from the Alexandria database"}, "values": {"filled_shells": {"V 3d": {"electrons_per_atom": 3.8, "centre_eV": -2.57, "lower_mark_eV": -4.8, "upper_mark_eV": -0.4}, "Mn 3d": {"electrons_per_atom": 5.8, "centre_eV": -2.66, "lower_mark_eV": -4.1, "upper_mark_eV": -1.1}, "Ru 4d": {"electrons_per_atom": 7.3, "centre_eV": -3.53, "lower_mark_eV": -5.1, "upper_mark_eV": -1.7}}, "states_at_the_fermi_level_per_eV_per_atom": 0.88, "mean_states_per_eV_per_atom_in_ranges_from_the_fermi_level": {"−1.5 to 0 eV": 0.62, "−0.3 to 0 eV": 0.87, "0 to 0.3 eV": 1.03, "0 to 1.5 eV": 1.59}, "shares_at_the_fermi_level_percent": {"V 3d": 62, "Ru 4d": 25, "Mn 3d": 7, "the rest": 7}, "states_at_the_fermi_level_per_eV_per_atom_of_its_element": {"V 3d": 1.08, "Mn 3d": 0.47, "Ru 4d": 0.58}}, "ground_state": {"method": "r²SCAN", "program": "our DFT code", "energy_above_hull_meV_per_atom": 53, "magnetic_order": "ferrimagnetic"}, "notes_on_the_results": {"notes": ["Within 1.5 eV of the Fermi level the density of states, per eV and atom and averaged over about 0.1 eV, is highest (2.10) at +0.95 eV. Within 1.5 eV of the Fermi level it is lowest (0.39) at −0.95 eV."]}, "run_times": {"this_property": ["Our DFT code, r²SCAN single point with density of states (8 atoms, 432 k-points, 2,904-point k-mesh for the density of states, spin-polarised): 32 s on 16 vCPUs (AMD EPYC)."]}}